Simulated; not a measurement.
{"step": "TiI3* → TiI2* + I*", "face": "TiSi(210)", "about": "Part of a network of reactions for the thermal atomic layer deposition of TiSi on itself. The slab was cut from the crystal at rev-vdW-DF2's lattice (a = 6.520, b = 3.632, c = 4.994 Å), and is 8.2 Å thick, with its lowest 56% of atoms held and Si outermost. In rev-vdW-DF2 it had the lowest surface energy of 38 endings of 9 low-index faces that aren't polar, each in its smallest cell, at chemical potentials midway between those of the film's equilibria with its two neighbouring solids. In rev-vdW-DF2's tests of this slab with Cl, CO and an adatom, a finer k-mesh than the energies' moved an energy of adsorption by up to 0.005 eV (0.3%), a wider cell (where the site was the same) by 0.006 eV (0.4%), and more held layers by 0.03 eV (1.6%), where the percentages are of those energies' mean size.", "method": "Plane-wave PAW DFT in our DFT code. rev-vdW-DF2 made the structures and vibrations, from starts that learned potentials proposed, and r²SCAN+rVV10, optB88-vdW and RPBE are single points on those structures. optB88-vdW is close kin to rev-vdW-DF2, so their agreement shows little, and RPBE has no dispersion, so it binds large fragments too weakly. A star marks what is adsorbed. Each fragment is alone in its cell on a clean face, where a film that grows is crowded and rough. Energies are electronic, with no zero-point energy unless they say so. The slab is Ti32Si32, with its lowest 36 atoms held, in a cell of 0.97 nm² by 25 Å, with a dipole correction. Its k-mesh is 2×2 shifted for structures and 3×3 shifted for energies, which are extrapolated from a Gaussian smearing of 0.2 eV. Each energy had a search for lower electronic states. rev-vdW-DF2's also tested for a magnet, and the other methods have spin only where it found one. Wavenumbers are with the slab held still, so by the reduced mass the stretch of a bond to one of its atoms is too low, by up to about half where that atom is much the lighter. Reactants and products are each at their lowest found, and apart, from runs that aren't among those timed here. Atoms count as bonded within 1.22 times the sum of their covalent radii plus 0.1 Å, and hollows of different stacking aren't told apart.", "search": "The learned potential PET-MAD began 18 scans and 40 guesses with the bonds half made, and refined the lowest, which it also tried at 24 other places. Another learned potential climbed from 32 copies of the lowest tops. DFT tried 4 of the lowest paths, and a lower one may exist. Moves between sites and conformers are taken to be faster than the step. One calculator jumped between all these structures, which is the likely cause of any warning on its trajectory's energy.", "known_errors": ["Against 15 barriers of small molecules on Ru, Rh, Ir and NiAl, derived from measurements (three are those of functionals that match molecular beams, one of them RPBE), the mean absolute error was 0.41 eV (46% of the mean size) in rev-vdW-DF2, 0.50 (55%) in r²SCAN+rVV10, 0.35 (39%) in optB88-vdW and 0.16 (18%) in RPBE. On average rev-vdW-DF2 put the 7 from the gas 0.56 eV (77%) too low, the 5 splittings on the surface 0.29 eV (31%) too low and the 3 recombinations 0.28 eV (22%) too high. In rev-vdW-DF2, 29 differences between them of over 0.2 eV (0.87 on average) were 58% off, and 86% had the right sign. So rev-vdW-DF2 missed our pass mark (0.2 eV and 25%, with differences under 50% off and 85% right in sign). RPBE met it. Trends between faces are barely tested. No measured case had a halogen, a precursor or a large ligand, or was on Mo or a silicide.", "In all 26 whole reactions that were checked against tabulated enthalpies (of metal halides, carbonyls and RuO₄), all four methods put the way from the gaseous precursor to the film too far uphill, by a mean 1.6 to 1.9 eV a molecule (47% to 57% of the mean size). Their spread doesn't show this error, and how it's shared among the steps is unknown.", "A random 162 steps were searched again on PET-MAD alone, about three times as hard and from another seed. In rev-vdW-DF2 its top was over 0.1 eV lower (about 14% of a typical barrier) in 24, and that much higher in 11. Only 10 of the lower ones were converged saddles that lead to the products, and those were at most 0.5 eV lower.", "As a test of the program alone, VASP made r²SCAN+rVV10 single points on the same structures for 1099 steps of smaller fragments without spin. Its barriers differed from our DFT code's by a mean 0.004 eV (0.6% of their mean size), and by at most 0.03."], "outcome": "The top is a saddle that was converged on DFT's forces, with a negative curvature along its mode. DFT relaxations from its two sides gave the structures before and after it. Those could stop at 0.05 eV/Å, so either may be a shelf and no true minimum.", "top_above_the_reactants_eV": {"rev-vdW-DF2": 0.49, "r²SCAN+rVV10": 0.56, "optB88-vdW": 0.46, "RPBE": 0.39, "range": "0.17 eV, 36% of their mean size (0.10 eV without RPBE)"}, "reaction_energy_eV": {"rev-vdW-DF2": 0.55, "r²SCAN+rVV10": 0.63, "optB88-vdW": 0.56, "RPBE": 0.46, "range": "0.17 eV, 31% of their mean size (0.08 eV without RPBE)", "signs": "agree"}, "rates": {"about": "By transition-state theory, at kT/h over the highest in free energy of the top and the two sides, with no tunnelling, diffusion or count of equivalent paths. Where two fragments meet, a constant is per site, and is to be multiplied by both coverages. The adsorbate's atoms vibrate harmonically on a rigid slab, with imaginary modes and those under 50 cm⁻¹ raised to that, which understates the entropy of what is loosely bound.", "°C": [200, 300, 400], "forward": {"rev-vdW-DF2_zero_point_change_to_the_top_eV": -0.01, "rev-vdW-DF2_prefactor_over_the_top_at_300_°C_per_s": "2.1e+12", "log10_rate_constant_per_s": {"rev-vdW-DF2": [7.1, 8.0, 8.7], "r²SCAN+rVV10": [6.4, 7.4, 8.2], "optB88-vdW": [7.3, 8.3, 8.9], "RPBE": [8.2, 8.9, 9.4], "range": [1.8, 1.5, 1.2], "range_without_RPBE": [0.9, 0.9, 0.7]}}, "backward": {"rev-vdW-DF2_zero_point_change_to_the_top_eV": 0.0, "rev-vdW-DF2_prefactor_over_the_top_at_300_°C_per_s": "1.3e+12", "log10_rate_constant_per_s": {"rev-vdW-DF2": [12.7, 12.6, 12.5], "r²SCAN+rVV10": [12.9, 12.8, 12.7], "optB88-vdW": [13.0, 13.0, 12.9], "RPBE": [12.8, 12.7, 12.6], "range": [0.3, 0.4, 0.4], "range_without_RPBE": [0.3, 0.4, 0.4]}}}, "in_rev-vdW-DF2": {"apart": {"TiI3*": "Ti to 2 Si and 3 Ti; I to 1 Ti (×2); I to 2 Ti", "TiI2*": "Ti to 2 Si and 3 Ti; I to 1 Ti (×2)", "I*": "I to 2 Ti"}, "along_the_path": {"before": {"eV_against_the_top_on_the_structures_mesh": -0.18, "parting_Ti1–I4_Å": 2.9, "bonded": "Ti to 2 Si and 3 Ti; I to 1 Ti (×2); I to 2 Ti"}, "top": {"eV_against_the_top_on_the_structures_mesh": 0.0, "parting_Ti1–I4_Å": 4.61, "bonded": "Ti to 2 Si and 3 Ti; I to 1 Ti (×3)"}, "after": {"eV_against_the_top_on_the_structures_mesh": -0.01, "parting_Ti1–I4_Å": 5.02, "bonded": "Ti to 2 Si and 3 Ti; I to 1 Ti (×3)"}}, "at_the_top": {"bonds_to_the_slab_Å": {"Ti1–Si(s)": [2.44, 2.66], "Ti1–Ti(s)": [2.88, 3.22, 3.24], "I2–Ti(s)": [2.9], "I3–Ti(s)": [2.94], "I4–Ti(s)": [2.7]}, "own_bonds_Å": {"Ti1–I2": 2.67, "Ti1–I3": 2.66}, "bader_charge_e": -0.35, "bader_charges_e": {"Ti1": 1.17, "I2": -0.54, "I3": -0.51, "I4": -0.47}, "work_function_eV": {"clean": 4.59, "with_it": 4.8}, "d_band_centre_of_the_bonded_atoms_when_clean_eV": 1.02, "largest_move_of_a_slab_atom_Å": 0.28, "wavenumbers_cm-1": "11i 30 35 40 47 69 78 104 115 117 269 277", "structure_Å": "Ti1 0.00 0.00 1.47; I2 1.15 -2.13 2.60; I3 -0.75 2.28 2.62; I4 3.81 2.45 2.33; Si(s) -0.07 -0.40 -0.93; Ti(s) 2.19 0.81 -0.77; Ti(s) -0.69 2.14 -0.32; Ti(s) 1.54 -2.23 -0.27; Si(s) -2.26 0.04 0.06; Ti(s) 4.20 3.24 -0.23"}}, "notes": ["In rev-vdW-DF2, r²SCAN+rVV10, optB88-vdW, RPBE the top lies below the reactants or the products, so the barrier is only the rise to the higher of those."], "run_times": ["a search for a fragment's poses with the learned potential PET-MAD (68 atoms): 419 s on 16 vCPUs (Intel Xeon).", "a search for a step's saddles with the learned potential PET-MAD (68 atoms): 435 s on 16 vCPUs (Intel Xeon).", "rev-vdW-DF2 search for a saddle and its ends in our DFT code, with the learned potential PET-MAD choosing the steps, 2 runs (68 atoms): 820 to 1,323 s each on 16 vCPUs (Intel Xeon).", "rev-vdW-DF2 relaxation of a slab in our DFT code (64 atoms): 52 s on 16 vCPUs (Intel Xeon).", "rev-vdW-DF2 single point on a slab in our DFT code, with a search for lower electronic states, 3 runs (64 to 68 atoms): 60 to 718 s each on 16 vCPUs (AMD EPYC, Intel Xeon).", "r²SCAN+rVV10 single point on a slab in our DFT code, with a search for lower electronic states, 2 runs (64 to 68 atoms): 113 to 346 s each on 16 vCPUs (AMD EPYC, Intel Xeon).", "optB88-vdW single point on a slab in our DFT code, with a search for lower electronic states, 2 runs (64 to 68 atoms): 61 to 72 s each on 16 vCPUs (Intel Xeon).", "RPBE single point on a slab in our DFT code, with a search for lower electronic states, 2 runs (64 to 68 atoms): 32 s each on 16 vCPUs (AMD EPYC, Intel Xeon).", "searches for saddles and their ends with a learned potential, and not DFT (68 atoms): 22 s on one shared H100.", "rev-vdW-DF2 force constants of an adsorbate by finite differences in our DFT code (68 atoms): 447 s on 16 vCPUs (Intel Xeon)."]}